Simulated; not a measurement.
{"formula": "Rb2CuVS4", "space_group": "Fddd", "property": "the paramagnet's gap, local moments and mass enhancement, from its d electrons' repulsion", "method": {"name": "DFT+DMFT, starting from the crystal as relaxed in r²SCAN+rVV10", "program": "w2dynamics 1.1.5; Quantum ESPRESSO 7.5; TRIQS 4.0.2", "settings": {"double_counting": "fixed", "bands": "pbesol", "kelvin": 600, "anion_u": true}, "run_in": "PBEsol+DMFT at 600 K with a fixed double counting", "by_quantity": ["band gap: PBEsol+DMFT at 600 K with a fixed double counting, paramagnetic"], "in_general": "Dynamical mean-field theory solves open d shells' density–density repulsion by quantum Monte Carlo, without magnetic order, spin–orbit coupling or correlations between atoms. It starts from DFT, with a fixed U lowering anions' p levels. U is from linear response (±0.5 eV), and J 70% of the atom's. Gaps are mostly within 1 eV of measurement (Fe₂O₃'s is nearly doubled), γ within about threefold. Some Mott insulators stay metallic. This calculation starts from PBEsol's bands. In our tests its gaps on r²SCAN's and PBEsol's bands differed by up to about 0.8 eV, either way. On r²SCAN's its γ was lower in 9 of 10 metals, typically by 15%, and so further below measurement in 8. On r²SCAN's bands over a third of the high-spin oxides of Mn, Fe and Co didn't settle, and so got no values. On PBEsol's, the fluoride MnF₂'s gap is 2 to 4 eV too narrow. Quantum ESPRESSO gives the bands and U. TRIQS gives the orbitals and lattice sums, and w2dynamics the Monte Carlo, which TRIQS repeats. Our own scripts run the loop, fit the self-energy, and derive gaps, masses and γ.", "caveats": ["A broad band may give none, though it holds many states. The gap is found from a self-energy that is continued from imaginary frequencies, so gaps that differ by under about 0.4 eV may differ only by noise.", "Hund's coupling, the double counting and the use of a U on anions were chosen here to suit measured gaps, masses and heat capacities, perhaps including this crystal's."]}, "structure": {"origin_choice": 2, "cell": {"a": 5.405, "b": 13.221, "c": 23.186}, "sites": [["Rb", "16g", 0.125, 0.125, 0.4462], ["Cu", "8a", 0.125, 0.125, 0.125], ["V", "8b", 0.125, 0.125, 0.625], ["S", "32h", 0.1073, 0.2801, 0.9286]], "relaxed_in": "r²SCAN+rVV10", "starting_structure": "a measured one from the Crystallography Open Database"}, "values": {"paramagnet's_state_by_DMFT_(insulator_semimetal_bad_metal_damped_metal_or_Fermi_liquid)": "insulator", "paramagnet's_gap_by_DMFT_in_eV": 1.1, "magnetic_ions'_share_of_the_states_at_the_poorer_edge_of_the_gap_by_DMFT_taken_as_0_if_there_is_no_gap_or_a_wide_band_sets_it_in_%": 0, "mass_enhancement_by_DMFT": null, "electronic_heat_capacity_coefficient_γ_by_DMFT_per_formula_unit_in_mJ/(mol_K²)": null, "paramagnet's_largest_lasting_local_moment_along_one_axis_by_DMFT_in_μB": 0.1, "largest_instantaneous_local_moment_along_one_axis_by_DMFT_in_μB": 1.71}, "notes_on_the_results": {"notes": ["DFT+DMFT of the paramagnet at 600 K, by w2dynamics and TRIQS on Quantum ESPRESSO's PBEsol bands without spin. The p levels are lowered by a fixed U, from linear response in other compounds: 3 eV on S. The d shells have U from linear response and J at 70% of the free atom's: 4.7 and 0.64 eV for V. Those of Cu have too few states just above or just below the Fermi level to count as open, and were left as bands. The double counting is fixed at the bands' own d counts, which holds the shells near those, in place of the density's feedback.", "The paramagnet is an insulator, with a gap of 1.1 eV, where the bands have a gap of 1.3 eV. In their nearest 0.5 eV, the main bodies of states are 4% V d on the filled side and 65% V d on the empty one.", "V's d shell holds 3.79 electrons with its share of the bonds (3.81 in the bands), and that number fluctuates by ±1.01. Electrons in each orbital (x lies along a, and z at right angles to a and b): e (dz²) 0.57; e (dx²−y²) 0.66; t₂ (dxz) 0.84; t₂ (dxy) 0.85; t₂ (dyz) 0.88.", "V's moment is 1.71 μB at any instant, as a root mean square along one axis, and 0.05 μB of that lasts rather than being screened. Its d states peak at about −2.8, +0.8 and +1.6 eV from the middle of the gap. Peaks that lie over 1 eV away are rough, and may merge. A broad band may give none, though it holds many states. The gap is found from a self-energy that is continued from imaginary frequencies, so gaps that differ by under about 0.4 eV may differ only by noise."]}, "run_times": {"this_calculation": ["Quantum ESPRESSO, DFPT@PBEsol linear-response Hubbard U with its ground state (16 atoms, 1 perturbed atom, coarse k- and q-meshes): 99 min on 16 vCPUs (Intel Xeon)."]}}